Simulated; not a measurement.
{"formula": "Rh2FeGa", "space_group": "Fm-3m", "property": "optical response and colour of a metal", "method": {"name": "r²SCAN", "program": "dft", "known_error": "In our tests on 21 metals, its reflectance near 633 nm missed the measured one by 4 percentage points in the median, but by 19 to 28 in copper, TiN and AuAl₂, and in an earlier test by 38 in VN."}, "notes": ["The spectrum is that of independent particles, without local fields or spin–orbit coupling. The free electrons' damping isn't calculated, but taken as 0.1 eV. The transitions between bands are smeared by 0.1 eV, and their lifetimes, which would smooth peaks and dips, are left out.", "A reflectance is a flat surface's at normal incidence, and the colour is that of its mirror reflection in daylight. They and ε are means over polarisations. The film is free-standing and has that mean ε, and the sunlight is AM1.5G. The sphere is far smaller than the wavelength, and a value for a range is a mean over photon energy.", "These are the figures of the magnetic order that is given, and can change much with that order. The plasma energy and colour can be far off if the moments are false.", "The lowest plasmon is taken as the first energy at which ε₁ rises through zero with an ε₂ under 2, or under 5 if that zero is sharp. The strongest peak of energy loss can lie far higher. Over 8 eV ε₁ often grazes zero, so the plasmon can be many eV wide, and another zero could have counted. Its energy hasn't been tested against measurement.", "The remaining notes are on the crystal's structure and ground state.", "r²SCAN can give a metal moments that are too large, or that the real one lacks, and can choose the wrong order."], "structure": {"cell": {"a": 5.987}, "sites": [["Rh", "8c", 0.25, 0.25, 0.25], ["Fe", "4a", 0, 0, 0], ["Ga", "4b", 0.5, 0.5, 0.5]], "relaxed_in": "r²SCAN", "starting_structure": "a calculated one from the Open Quantum Materials Database"}, "values": {"unscreened_plasma_energy_of_free_electrons_eV": 4.47, "lowest_plasmon_eV": 14.9, "interband_onset_eV": null, "reflectance_percent": {"450 nm": 59, "550 nm": 54, "633 nm": 53, "650 nm": 52}, "permittivity_at_633_nm": {"ε1": 14, "ε2": 25}, "interband_ε2": {"0.5 eV": 10, "0.75 eV": 14, "1 eV": 15, "1.25 eV": 15, "1.5 eV": 20, "2 eV": 25, "3 eV": 20, "5 eV": 6.4}, "colour_CIELAB": {"L*": 79, "a*": 0, "b*": -3, "C*": 3}, "sunlight_absorbed_by_an_opaque_piece_percent": 46, "daylight_through_a_10_nm_film_percent": 16, "absorption_of_a_small_sphere_in_water_um2_per_um3": {"400 to 700 nm": 9.4, "700 to 1350 nm": 4.3}, "mean_interband_ε2_from_800_to_2500_nm": 15}, "ground_state": {"method": "r²SCAN", "program": "dft", "energy_above_hull_meV_per_atom": 0, "magnetic_order": "ferromagnetic"}, "notes_on_the_results": {"notes": ["The mean ε₁ first rises through zero at 0.83 eV, but with an ε₂ of 18 that is too damped to count as a plasmon. The lowest zero that is sharp, or has little loss, is the plasmon at 14.90 eV.", "Up to 8 eV, the mean ε₂ of the transitions between bands has a local peak of 29 at 2.5 eV. It is already over 1 at 0.3 eV, the lowest energy that is looked at, so no onset is given. A clear window, in which it stays under 1 just above the plasmon, is looked for only where the plasmon lies under 5 eV.", "Between 0.5 and 5 eV, a small sphere of it in water absorbs with its most prominent peak at 0.97 eV, where its cross-section for each volume is 4.8 μm² per μm³ and ε is 5.1 + 17i. By 5 eV that cross-section has risen further, to 72. The sphere's plasmon needs ε₁ near −3.5 and a small ε₂."]}, "run_times": {"this_property": ["r²SCAN single point with independent-particle optics (4 atoms, 16×16×16 k-mesh, 33 empty bands, k·p interpolation between the k-points, spin-polarised): 4.8 min on 4 vCPUs (AMD EPYC)."]}}